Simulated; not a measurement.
{"formula": "TaRu", "space_group": "Pm-3m", "property": "a calculation that gave no result", "of": {"calculation": "magnetocrystalline anisotropy", "settings": {"functional": "r2SCAN", "self-consistent": false}}, "method": {"name": "magnetocrystalline anisotropy, for the crystal as relaxed in r²SCAN", "program": "dft"}, "notes": ["The remaining notes are on the crystal's structure and ground state.", "A real form can lie above another if it is made at high pressure or temperature. DFT can also misrank two forms, as r²SCAN puts rutile above anatase, and hcp Co above bcc.", "The magnetic orders were compared without spin–orbit coupling, which is strong on Ru, and can change which is lowest.", "r²SCAN can give a metal moments that are too large, or that the real one lacks, and can choose the wrong order."], "caution": "The crystal's structure or ground state is in some doubt; see the notes after the results.", "structure": {"cell": {"a": 3.16}, "sites": [["Ta", "1a", 0, 0, 0], ["Ru", "1b", 0.5, 0.5, 0.5]], "relaxed_in": "r²SCAN", "starting_structure": "a calculated one from the Materials Project"}, "ground_state": {"method": "r²SCAN", "program": "dft", "energy_above_hull_meV_per_atom": 98, "magnetic_order": "ferromagnetic"}, "notes_on_the_results": {"notes": ["No orbital moments are given, since the spins' response to spin–orbit coupling could not be solved. By its cubic symmetry the crystal has no anisotropy of second order.", "The remaining notes are on the crystal's structure and ground state.", "The crystal lies 98 meV per atom above another structure of this formula, one from our own calculations in space group P2/m."]}, "run_times": {"this_calculation": ["r²SCAN single point with force-theorem magnetic anisotropy, stopped by an error (2 atoms, 1,372 k-points, spin-polarised): 3 s on 16 vCPUs (Intel Xeon)."]}}